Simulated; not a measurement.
{"formula": "Sc2Cu2Zn3", "space_group": "C2/m", "property": "plasma frequency and Fermi velocity", "method": {"name": "r²SCAN", "program": "The DFT code and BoltzTraP2 26.3.1", "known_error": "In our tests on 28 metals, its plasma frequencies missed the measured ones by 13% in the median and were mostly too high, most of all in the magnets Fe and FeSn, at 1.7 and 2.6 times the measured."}, "notes": ["BoltzTraP2 interpolated the bands from 1411 irreducible k-points. The sums over the Fermi surface are at 300 K, without spin–orbit coupling. The plasma frequency is Drude's, unscreened. All electrons are taken to have one mean free path λ, which isn't calculated. Correlations that make electrons heavier are left out."], "structure": {"cell": {"a": 9.038, "b": 4.129, "c": 6.35, "beta": 111.79}, "sites": [["Sc", "4i", 0.3568, 0, 0.2282], ["Cu", "4i", 0.355, 0, 0.7947], ["Zn", "2a", 0, 0, 0], ["Zn", "4i", 0.1196, 0, 0.4354]], "relaxed_in": "r²SCAN", "starting_structure": "a calculated one from the Alexandria database"}, "values": {"plasma_frequency_eV": 3.74, "rms_fermi_velocity_1e5_m_per_s": 3.97, "resistivity_times_mean_free_path_1e-16_ohm_m2": 15.6, "lowest_plasma_frequency_eV": 2.74, "highest_plasma_frequency_eV": 4.69, "resistivity_times_mean_free_path_along_best_axis_1e-16_ohm_m2": 11.3, "resistivity_times_mean_free_path_along_worst_axis_1e-16_ohm_m2": 26.9}, "ground_state": {"method": "r²SCAN", "program": "dft", "energy_above_hull_meV_per_atom": 18, "magnetic_order": "none"}, "notes_on_the_results": {"notes": ["The plasma frequency is 4.69 eV along b, 3.53 at 15° from [101] and 2.74 at 6° from [10−1], with a root mean square of 3.74. On their own k-mesh, these sums have 0.53 states per eV and atom at the Fermi level.", "The resistivity times λ is 11.3 × 10⁻¹⁶ Ω m² along b, 15.0 at 11° from [101] and 26.9 at 10° from [10−1], with a harmonic mean of 15.6."]}, "run_times": {"this_property": ["r²SCAN single point with band energies, 5 runs (7 atoms, 450 k-points): from 10 s (bands at 199 k-points) to 17 s (bands at 1,411 k-points) on 16 vCPUs (AMD EPYC), summing to 62 s.", "BoltzTraP2, band interpolation and Boltzmann transport, 3 runs (7 atoms, 5 bands): from 6 s (199 irreducible k-points) to 11 s (1,411 irreducible k-points) on 4 vCPUs (AMD EPYC), summing to 25 s.", "Together these used 18 vCPU-minutes."]}}